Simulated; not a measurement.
{"formula": "NpSnCl6", "space_group": "R-3", "property": "magnetic ordering temperature, exchange couplings and magnons", "method": {"name": "r²SCAN+U (U = 1 eV on Np) fit to collinear orders' energies, with a classical Monte Carlo", "program": "The DFT code and UppASD 6.0.2", "known_error": "Our tests had too few crystals with such spins to give its error."}, "notes": ["These values belong to the calculated collinear order, which may well not be the real one, and another order would have others.", "The couplings are from the energies of collinear orders, with the relaxed crystal held. 10 runs were made, in cells of up to 32 atoms. The k-meshes have 12 to 25 points.", "The Curie–Weiss temperature is much rougher than an ordering temperature, and can have the wrong sign where couplings compete.", "With the same couplings, quantum spins S would have mean-field and Curie–Weiss temperatures (S + 1)/S times as large as these classical ones.", "With a U the couplings and magnons may still be too strong. Classical spins order too low, which can hide that in the temperature.", "The remaining notes are on the crystal's structure and ground state.", "The ground state's moments on neptunium are the spins alone, without the orbital moments that spin–orbit coupling brings. The real moments on neptunium, and their order, may be quite different, or they may vanish.", "r²SCAN+U can choose the wrong magnetic order, or give one to a crystal that really has none."], "caution": "Some of these results are doubtful; see the notes after them.", "structure": {"cell": {"a": 6.683, "c": 18.792}, "sites": [["Np", "3a", 0, 0, 0], ["Sn", "3b", 0, 0, 0.5], ["Cl", "18f", 0.0112, 0.3261, 0.9195]], "relaxed_in": "r²SCAN+U (U = 1 eV on Np)", "starting_structure": "a calculated one from the Open Quantum Materials Database"}, "values": {"curie_temperature_K": null}, "ground_state": {"method": "r²SCAN+U", "program": "dft", "energy_above_hull_meV_per_atom": 74, "magnetic_order": "ferromagnetic", "kind_of_order_is_decided_in_this_method": false}, "notes_on_the_results": {"notes": ["The fit is too poor for any of the figures below to be given as a value. Such a misfit comes from couplings of more than two spins, from orbitals that are filled differently in different orders, or from longer couplings than could be fitted.", "They are fitted to E = −Σ J e·e over pairs of unit vectors, so a positive J favours parallel spins. There are 2 couplings, out to 7.4 Å, which take in those of longer bonds. Of the couplings, 1 is too small to tell from none, and taken as none. The fit misses the energies by 0.05 meV per spin, where those energies span 0.30 meV per spin. The spins are Np 3.0 μB, by the orders' net moments. Spin–orbit coupling is left out, and the functional describes the f moments of Np badly, so what follows may be far from the truth.", "The chief couplings in meV, each with the first atom's number of such neighbours: Np–Np +0.04 (6 at 7.36 Å).", "All of one atom's couplings add up to: Np +0.24 meV.", "In the model this order is stable against every small turn, so no spiral, canting or other order lies lower.", "In a classical Monte Carlo (UppASD) it orders at 0.66 K, against 0.92 K in mean field. The Curie–Weiss temperature is +0.92 K for these classical spins.", "Magnons, by UppASD's linear spin-wave theory without anisotropy: their band is 0.32 meV wide, and the stiffness D of ħω = Dq² is 1.0 meV Å², the geometric mean of three principal values that run from 0.59 to 3.1. That is an exchange stiffness A of 0.01 pJ/m.", "The remaining notes are on the crystal's structure and ground state.", "The magnetic order is undecided, since the lowest states are too close to rank with confidence.", "The gap depends on the order: in r²SCAN+U and on the same k-points, another state, with opposed spins and no net moment, has a gap that is 0.08 eV wider."]}, "run_times": {"this_property": ["r²SCAN+U single point, 6 runs (16 atoms, spin-polarised): from 42 s (25 k-points) to 1.9 min (18 k-points) on 4 vCPUs (Intel Xeon), summing to 8.0 min.", "r²SCAN+U single point, 4 runs (32 atoms, 12 k-points, spin-polarised): 54 to 80 s each on 16 vCPUs, summing to 4.7 min.", "UppASD, classical Heisenberg Monte Carlo temperature scan with the model's ground state and spin waves (1 spin and 3 couplings per cell, supercells of some thousands of spins): 15 s on 16 vCPUs (Intel Xeon).", "Together these used 1.9 vCPU-hours."]}}